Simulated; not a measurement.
{"formula": "Cs6GaSb3", "space_group": "P2_1/m", "property": "effective masses", "method": {"name": "r²SCAN+rVV10 without spin–orbit coupling or phonons, as the bare bands' conductivity masses, averaged over each edge's carriers at 300 K", "program": "The DFT code and BoltzTraP2 26.3.1", "known_error": "In our tests against HSE06 with spin–orbit coupling, r²SCAN's mean masses were 8% off for the electrons of 12 semiconductors and 13% off for the holes of nine, which were mostly too light."}, "notes": ["A carrier's mass is the harmonic mean over directions.", "The distance to the next band is the least at one k-point, among the states within 0.1 eV of the edge.", "A density-of-states mass gives the effective density of states at 300 K, and can lie under the conductivity mass where a band isn't parabolic.", "Spin–orbit coupling on its heavy atoms can change the masses markedly.", "Coordinates of k are in the reciprocal axes of the conventional cell.", "The remaining notes are on the crystal's structure and ground state.", "Without spin–orbit coupling, a narrow gap in r²SCAN+rVV10 of a compound of Sb, Te, Hg or Tl can be too wide as well as too narrow."], "values": {"electron_mass_mₑ": 0.46, "electron_masses_by_direction_mₑ": {"at 3° from the normal to the bc plane": 0.33, "at 3° from c": 0.34, "along b": 1.6}, "electron_density_of_states_mass_mₑ": 0.49, "effective_density_of_conduction_states_at_300_K_per_cm3": 8.6e+18, "conduction_bottom_at": "Γ", "distance_to_the_next_conduction_band_eV": 0.25, "hole_mass_mₑ": 1.8, "hole_masses_by_direction_mₑ": {"at 4° from the normal to the ab plane": 1.5, "along b": 1.7, "at 4° from a": 2.4}, "hole_density_of_states_mass_mₑ": 1.4, "effective_density_of_valence_states_at_300_K_per_cm3": 4.2e+19, "valence_top_at": "zone-boundary point k = (0.5, 0, 0)", "distance_to_the_next_valence_band_eV": 0.07}, "structure": {"cell": {"a": 10.785, "b": 6.456, "c": 12.675, "beta": 101.21}, "sites": [["Cs", "2e", 0.0437, 0.25, 0.0789], ["Cs", "2e", 0.0522, 0.25, 0.4455], ["Cs", "2e", 0.3692, 0.25, 0.9811], ["Cs", "2e", 0.378, 0.25, 0.3253], ["Cs", "2e", 0.4018, 0.25, 0.6343], ["Cs", "2e", 0.7406, 0.25, 0.2162], ["Ga", "2e", 0.8249, 0.25, 0.7206], ["Sb", "2e", 0.0714, 0.25, 0.7675], ["Sb", "2e", 0.6901, 0.25, 0.876], ["Sb", "2e", 0.7127, 0.25, 0.5178]], "relaxed_in": "r²SCAN+rVV10", "starting_structure": "a measured one from the Crystallography Open Database"}, "ground_state": {"method": "r²SCAN+rVV10", "program": "dft", "energy_above_hull_meV_per_atom": 0, "magnetic_order": "none"}, "run_times": {"this_property": ["r²SCAN+rVV10 single point with band energies, 6 runs (20 atoms, 12 k-points): from 15 s (bands at 25 k-points) to 96 s (bands at 320 k-points) on 16 vCPUs (AMD EPYC), summing to 6.0 min.", "BoltzTraP2, band interpolation and Boltzmann transport (20 atoms, 9 bands, 497 irreducible k-points): 13 s on 4 vCPUs (AMD EPYC).", "Together these used 96 vCPU-minutes."]}}